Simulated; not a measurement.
{"formula": "La2BiSb", "space_group": "R-3m", "property": "Mössbauer parameters", "of": {"nucleus": "121Sb"}, "method": {"name": "r²SCAN+rVV10", "program": "dft", "known_error": "In our tests its isomer shifts missed 16 measured ones by 0.5 mm/s on average, and its quadrupole couplings missed 83 measured ones of various elements, three of them Sb's, by 10% in the median."}, "notes": ["The parameters are for atoms at rest. Velocities are for the γ ray of 37.13 keV. The coupling is eQVzz, for the ground level's tabulated quadrupole moment Q of −543 mb (Stone, IAEA, INDC(NDS)-0833, 2021).", "The isomer shift is against InSb, from the density at the nucleus by a straight line that is fitted to the measured shifts of 16 sites. In our tests that line put InSb itself at +0.47 mm/s, and not at zero. How well it ranks similar crystals hasn't been tested.", "Spin–orbit coupling is left out, which can move the gradients at and beside Bi and Sb. In our tests it moved some heavy elements' by next to nothing, and Bi's in Bi₂Se₃ by over half."], "values": {"sites": {"Sb": {"isomer_shift_mm_per_s": 1.07, "quadrupole_coupling_mm_per_s": 0.12, "Vzz_1e21_V_per_m2": -0.28, "asymmetry": 0, "Vzz_axis": "along c"}}}, "structure": {"cell": {"a": 4.651, "c": 22.792}, "sites": [["La", "6c", 0, 0, 0.2486], ["Bi", "3a", 0, 0, 0], ["Sb", "3b", 0, 0, 0.5]], "relaxed_in": "r²SCAN+rVV10", "starting_structure": "a calculated one from the Alexandria database"}, "ground_state": {"method": "r²SCAN+rVV10", "program": "dft", "energy_above_hull_meV_per_atom": 0, "magnetic_order": "none"}, "notes_on_the_results": {"notes": ["By Löwdin's projections, Sb's valence shell holds 1.55 s and 3.93 p electrons, of which the p orbital along the axis of Vzz holds 1.31 electrons, and the two across it 1.31 each on average. These counts move charge from anions to cations, so they compare only between sites with like neighbours, and to about 0.03 electron. In our tests an imbalance of under 0.2 electron followed the gradient poorly. In a few test crystals an s electron was worth about −19 mm/s of shift, and a p electron +1.", "The remaining notes are on the crystal's structure and ground state.", "Spin–orbit coupling takes the ground state's density of states at the Fermi level from 0.08 to 0.14 per eV per atom."]}, "run_times": {"this_property": ["r²SCAN+rVV10 single point with electric field gradients, 2 runs (4 atoms): 11 s (2,916 k-points) and 18 s (6,912 k-points) on 16 vCPUs (AMD EPYC).", "r²SCAN+rVV10 single point (4 atoms, 1,372 k-points): 29 s on 4 vCPUs (AMD EPYC).", "Together these used 9.7 vCPU-minutes."]}}